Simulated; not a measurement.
{"formula": "TiNiP", "space_group": "P-62m", "property": "plasma frequency and Fermi velocity", "method": {"name": "r²SCAN", "program": "The DFT code and BoltzTraP2 26.3.1", "known_error": "In our tests on 28 metals, its plasma frequencies missed the measured ones by 13% in the median and were mostly too high, most of all in the magnets Fe and FeSn, at 1.7 and 2.6 times the measured."}, "notes": ["BoltzTraP2 interpolated the bands from 160 irreducible k-points. The sums over the Fermi surface are at 300 K, without spin–orbit coupling. The plasma frequency is Drude's, unscreened. All electrons are taken to have one mean free path λ, which isn't calculated. Correlations that make electrons heavier are left out.", "These are the figures of the magnetic order that is given, and can change much with that order."], "caution": "The crystal's structure or ground state is in some doubt; see the notes after the results.", "structure": {"cell": {"a": 5.984, "c": 3.592}, "sites": [["Ti", "3f", 0.4093, 0, 0], ["Ni", "3g", 0.7453, 0, 0.5], ["P", "1a", 0, 0, 0], ["P", "2d", "1/3", "2/3", 0.5]], "relaxed_in": "r²SCAN", "starting_structure": "a calculated one from the Alexandria database"}, "values": {"plasma_frequency_eV": 2.6, "rms_fermi_velocity_1e5_m_per_s": 2.42, "resistivity_times_mean_free_path_1e-16_ohm_m2": 18.5, "lowest_plasma_frequency_eV": 2.08, "highest_plasma_frequency_eV": 3.41, "resistivity_times_mean_free_path_along_best_axis_1e-16_ohm_m2": 11.1, "resistivity_times_mean_free_path_along_worst_axis_1e-16_ohm_m2": 27.7, "spin_polarisation_of_current_percent": 3}, "ground_state": {"method": "r²SCAN", "program": "dft", "energy_above_hull_meV_per_atom": 40, "magnetic_order": "ferromagnetic"}, "notes_on_the_results": {"notes": ["The plasma frequency is 2.08 eV in the ab plane and 3.41 along c, with a root mean square of 2.60.", "The resistivity times λ is 27.7 × 10⁻¹⁶ Ω m² in the ab plane and 11.1 along c, with a harmonic mean of 18.5.", "The mean plasma frequency is 1.86 eV for the majority spin and 1.81 eV for the minority spin, which add in squares. In these sums the two spins have 0.33 and 0.21 states per eV and atom, with root-mean-square velocities of 2.22 and 2.72 × 10⁵ m/s. With one relaxation time, the current's spin polarisation is 3%, in favour of the majority spin.", "The remaining notes are on the crystal's structure and ground state.", "The crystal lies 40 meV per atom above another structure of this formula, one from the Materials Project in space group Pnma.", "DFT often gives a metal weak moments that the real one lacks, so this one's may not be real."]}, "run_times": {"this_property": ["r²SCAN single point with band energies, 3 runs (9 atoms, 1,134 k-points, spin-polarised): from 14 s (bands at 160 k-points) to 35 s (bands at 320 k-points) on 16 vCPUs, summing to 72 s.", "BoltzTraP2, band interpolation and Boltzmann transport, 2 runs (9 atoms): 4 s (9 bands, 70 irreducible k-points) and 5 s (10 bands, 160 irreducible k-points) on 4 vCPUs (AMD EPYC).", "Together these used 20 vCPU-minutes."]}}